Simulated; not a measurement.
{"formula": "YCo2Al3", "space_group": "Imma", "property": "electric field gradients and quadrupole couplings", "method": {"name": "r²SCAN", "program": "dft", "known_error": "In our tests on 74 crystals, none a known magnet or with a U, 83 quadrupole couplings lay typically 10% from the measured ones, but small ones can be far off, and in four salts with nearly degenerate d orbitals Fe's Mössbauer splittings were mostly 1.6 to 3 times too large."}, "notes": ["The gradients are for atoms at rest. Vzz is the tensor's principal value of largest size. A coupling is the size of eQVzz/h, for the isotope's tabulated quadrupole moment Q (Stone, IAEA, INDC(NDS)-0833, 2021). A site's number counts its element's sites in the structure's order.", "The gradients are those of the magnetic state, whose order, uneven filling of the orbitals or slight distortion can give a site a gradient or an asymmetry that the structure's symmetry forbids. Where it makes a site's atoms differ, the largest is given. An NQR line leaves out the hyperfine field of that order, which would split it.", "The remaining notes are on the crystal's structure and ground state.", "r²SCAN puts the magnetic metals Cr, Fe and Co too low in energy beside many of their compounds, so one that has been made can seem unstable, most of all where that element is among its competing phases.", "r²SCAN can give a metal moments that are too large, or that the real one lacks, and can choose the wrong order."], "caution": "Some of these results are doubtful; see the notes after them.", "structure": {"cell": {"a": 7.954, "b": 9.163, "c": 5.228}, "sites": [["Y", "4e", 0, 0.25, 0.7386], ["Co", "8h", 0, 0.078, 0.2266], ["Al", "4c", 0.25, 0.25, 0.25], ["Al", "8f", 0.2568, 0, 0]], "relaxed_in": "r²SCAN", "starting_structure": "a calculated one from the Alexandria database"}, "values": {"sites": {"Y": {"Vzz_1e21_V_per_m2": 9.79, "asymmetry": 0.21}, "Co": {"Vzz_1e21_V_per_m2": -6.21, "asymmetry": 0.41, "isotope": "59Co", "quadrupole_coupling_size_MHz": 63.0, "highest_NQR_line_MHz": 13.3}, "Al1": {"Vzz_1e21_V_per_m2": 2.22, "asymmetry": 0.91, "Vzz_axis": "along c", "isotope": "27Al", "quadrupole_coupling_size_MHz": 7.86, "highest_NQR_line_MHz": 2.11}, "Al2": {"Vzz_1e21_V_per_m2": 2.56, "asymmetry": 0.94, "Vzz_axis": "at 89° to its shortest bond (to Co)", "isotope": "27Al", "quadrupole_coupling_size_MHz": 9.07, "highest_NQR_line_MHz": 2.42}}}, "ground_state": {"method": "r²SCAN", "program": "dft", "energy_above_hull_meV_per_atom": 78, "magnetic_order": "ferromagnetic", "kind_of_order_is_decided_in_this_method": false}, "notes_on_the_results": {"notes": ["By Löwdin's projections, Al1's p orbital along the axis of Vzz holds 0.78 electrons, and the two across it 0.86 each on average; Al2's p orbital along the axis of Vzz holds 0.79 electrons, and the two across it 0.86 each on average. These counts move charge from anions to cations, so they compare only between sites with like neighbours, and to about 0.03 electron. In our tests an imbalance of under 0.2 electron followed the gradient poorly.", "At Y and Co, a coarser mesh of k-points may change the gradient by up to a quarter, or by 0.04 × 10²¹ V/m² where it is small.", "Where the asymmetry is near 1, Vzz's sign and axis say little.", "The remaining notes are on the crystal's structure and ground state.", "The crystal's relaxation began in space group P6/mmm with 6 atoms in the primitive cell, and didn't keep that symmetry.", "Another structure of this formula, one built by analogy with a form of YNi₂Al₃, in space group P6/mmm, lies 20 meV per atom below the crystal.", "The magnetic order is undecided, since an order that lay near or below parallel spins in rougher runs has no final run on this structure."]}, "run_times": {"this_property": ["r²SCAN single point with electric field gradients, 2 runs (24 atoms, spin-polarised): 2.7 min (256 k-points) and 3.6 min (512 k-points) on 16 vCPUs (Intel Xeon).", "r²SCAN single point (24 atoms, 576 k-points, spin-polarised): 6.6 min on 16 vCPUs (Intel Xeon).", "Together these used 3.4 vCPU-hours."]}}